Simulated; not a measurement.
{"material": "amorphous Ta₆₂Si₃₈", "nominal_atomic_percent": {"Si": 38.0, "Ta": 62.0}, "how_its_cells_were_made": "The learned potential PET-MAD-S 1.6 cooled 6 melts of about 100 atoms (starting temperature 2800 to 3100 K) at 31 to 34 K/ps, with its pressure corrected to DFT's, to 45% of their starting temperature, and then to 300 K in a few ps. VASP, in r²SCAN at one k-point, without spin, then relaxed each glass's atoms and volume at 0 K. So fast a quench leaves more disorder than a real glass has, and the composition may really crystallise or unmix.", "cell": "Number 5 of 6. One cell's values scatter about the glass's.", "atoms_in_the_cell": {"Si": 38, "Ta": 62}, "structure": {"method": "A learned potential's quench, relaxed in r²SCAN by VASP.", "cubic_cell_side_angstrom": 11.772, "positions_angstrom": {"Si": [[7.9, 2.96, 3.39], [3.52, 2.7, 10.17], [2.87, 1.67, 3.39], [1.4, 6.04, 10.29], [3.3, 5.1, 1.82], [4.28, 9.83, 1.27], [10.78, 5.67, 2.15], [0.69, 0.5, 6.62], [9.75, 1.65, 4.26], [8.84, 2.75, 11.44], [2.17, 8.3, 2.63], [6.48, 10.5, 9.04], [7.38, 7.31, 1.37], [4.95, 5.67, 8.81], [10.94, 8.92, 8.17], [6.06, 7.34, 3.91], [9.64, 9.54, 10.31], [4.68, 7.76, 10.65], [7.19, 2.24, 8.38], [9.13, 9.67, 3.75], [0.46, 10.18, 4.47], [4.49, 0.85, 6.61], [8.04, 7.26, 6.72], [0.94, 1.45, 1.54], [8.62, 4.95, 10.36], [9.26, 0.8, 7.7], [3.61, 3.93, 4.06], [4.75, 0.96, 11.63], [11.68, 4.49, 8.44], [5.88, 4.27, 5.89], [5.72, 4.7, 0.98], [7.89, 5.23, 5.2], [2.53, 5.4, 6.1], [1.69, 9.99, 9.69], [5.54, 11.18, 4.74], [9.01, 0.52, 0.87], [2.8, 7.99, 6.04], [0.5, 4.27, 5.44]], "Ta": [[5.41, 2.09, 4.52], [1.2, 6.39, 1.12], [7.77, 0.24, 3.38], [3.03, 7.73, 8.67], [2.78, 11.45, 5.08], [8.98, 9.7, 1.18], [5.2, 0.83, 9.16], [8.59, 9.81, 7.88], [0.48, 6.74, 4.49], [10.02, 11.28, 5.63], [3.78, 5.34, 11.11], [8.38, 0.4, 10.05], [0.6, 6.78, 7.55], [5.13, 6.84, 6.3], [2.39, 2.51, 6.01], [10.91, 2.48, 6.6], [6.3, 3.32, 10.59], [1.03, 2.2, 8.88], [6.64, 6.2, 10.86], [4.69, 3.13, 7.74], [4.71, 7.24, 1.5], [1.15, 9.75, 6.94], [5.96, 4.83, 3.46], [0.47, 1.49, 4.19], [3.4, 6.46, 3.96], [4.17, 9.14, 4.06], [11.56, 10.54, 11.77], [10.11, 4.21, 4.14], [6.77, 2.13, 1.32], [7.36, 4.95, 7.98], [10.39, 2.7, 1.84], [7.2, 8.85, 10.91], [10.02, 5.48, 6.57], [6.97, 0.17, 6.79], [2.68, 0.07, 8.19], [6.22, 7.99, 8.5], [10.74, 11.51, 2.64], [10.94, 4.59, 11.21], [4.75, 0.21, 2.43], [1.92, 10.87, 2.35], [8.11, 2.68, 6.0], [8.89, 7.05, 3.52], [2.53, 4.62, 8.58], [1.19, 3.92, 2.89], [3.92, 2.77, 1.31], [9.61, 3.08, 8.96], [11.39, 8.59, 2.31], [2.45, 8.58, 11.72], [4.53, 9.94, 7.04], [11.13, 1.51, 11.18], [10.28, 8.37, 5.76], [6.68, 11.22, 0.31], [4.29, 10.27, 10.33], [9.32, 7.08, 8.99], [9.68, 7.06, 0.16], [1.57, 3.56, 0.01], [7.15, 9.29, 5.44], [11.35, 11.44, 8.91], [0.04, 8.09, 10.46], [8.36, 4.74, 1.32], [2.14, 0.42, 11.17], [6.55, 9.48, 2.6]]}}, "density": {"method": "The volume that VASP's r²SCAN gave after the learned potential's quench.", "known_error": "Against 31 measured amorphous metals it was 3% high on average, and its root-mean-square error in a change was 9%.", "g_per_cm3": 12.5}, "resistivity": {"method": "Calculated by the Kubo–Greenwood formula, in r²SCAN without spin, by our plane-wave PAW DFT code, at 500 eV on a shifted 3×3×3 mesh. The formula's delta function is broadened to a half-width of 0.1 eV at 1/e of its height. The conductivity is averaged over the axes. The structure is VASP's relaxed one, with no thermal motion, so the temperature enters only by the Fermi function. Spin–orbit coupling, localisation beyond the cell, and a real sample's impurities, voids and surfaces are left out.", "known_error": "It narrowly missed our bar on 93 measured amorphous metals with under 40% of Mn, Fe and Co. It was about 10% low on average, and the root-mean-square error of the logarithm was 26% (32% among films), against 53% for one constant. By a split made afterwards, the 71 that are based on transition metals give 21% against 28%, with 83% of clearly different pairs in the right order, where our bar is 85%. All ten that measure over 300 µΩ cm came out at 0.4 to 0.7 of that. Only one of the 93 held nitrogen, and none was a boride or phosphide of an early transition metal.", "at_300_k_microohm_cm": 193.0, "at_other_broadenings_microohm_cm": {"0.05 eV": 196.0, "0.2 eV": 199.0, "0.4 eV": 193.0}, "notes_on_the_results": {"cautions": ["Among the checked alloys that were calculated at 100 to 200 µΩ cm, one constant did as well as this method (22%), so a small difference from another such alloy may not be real."]}}, "density_of_states": {"method": "Our sums over the same levels, in r²SCAN without spin, by our plane-wave PAW DFT code, each broadened by exp(−x²/s²) with s = 0.15 eV, and counting both spins.", "known_error": "It wasn't checked against measurements. A measured Sommerfeld coefficient is larger than the bare one, by the electrons' coupling to vibrations and spins.", "at_the_fermi_level_per_ev_and_atom": 0.48}, "run_times": ["r²SCAN ground state and Kubo–Greenwood sums in our DFT code (100 atoms): 185 s on 16 vCPUs (AMD EPYC)."]}